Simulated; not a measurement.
{"formula": "NiCu6Au5", "space_group": "Cmmm", "property": "Mössbauer parameters", "of": {"nucleus": "197Au"}, "method": {"name": "r²SCAN", "program": "dft", "known_error": "Those of linear gold(I) were 11 to 38% too small, and those of square-planar gold(III) up to 1.9 mm/s off, most of all where the measured one is near zero."}, "notes": ["Spin–orbit coupling is left out, which can move the gradients at and beside Au. In our tests it moved some heavy elements' by next to nothing, and Bi's in Bi₂Se₃ by over half."], "caution": "Some of these results are doubtful; see the notes after them.", "structure": {"cell": {"a": 3.914, "b": 11.767, "c": 7.264}, "sites": [["Ni", "2a", 0, 0, 0], ["Cu", "4l", 0, 0.5, 0.2425], ["Cu", "8n", 0, 0.1616, 0.2418], ["Au", "2d", 0, 0, 0.5], ["Au", "4i", 0, 0.3393, 0], ["Au", "4j", 0, 0.3324, 0.5]], "relaxed_in": "r²SCAN", "starting_structure": "a calculated one from the Alexandria database"}, "values": {"sites": {"Au1": {"isomer_shift_mm_per_s": null, "quadrupole_splitting_mm_per_s": 0.55, "Vzz_1e21_V_per_m2": 5.12, "asymmetry": 0.16, "Vzz_axis": "along c"}, "Au2": {"isomer_shift_mm_per_s": null, "quadrupole_splitting_mm_per_s": 0.75, "Vzz_1e21_V_per_m2": 7.02, "asymmetry": 0.14, "Vzz_axis": "along c"}, "Au3": {"isomer_shift_mm_per_s": null, "quadrupole_splitting_mm_per_s": 1.02, "Vzz_1e21_V_per_m2": 9.62, "asymmetry": 0.04, "Vzz_axis": "along c"}}}, "ground_state": {"method": "r²SCAN", "program": "dft", "energy_above_hull_meV_per_atom": 22, "magnetic_order": "none"}, "notes_on_the_results": {"notes": ["The parameters are for atoms at rest. Velocities are for the γ ray of 77.3 keV. The splitting has the sign of eQVzz, for the ground level's tabulated quadrupole moment Q of +547 mb (Stone, IAEA, INDC(NDS)-0833, 2021). A site's number counts its element's sites in the structure's order.", "At Au1 the isomer shift comes out as +1.43 mm/s.", "At Au1, a coarser mesh of k-points changes the quadrupole splitting by 0.05 mm/s.", "At Au2 the isomer shift comes out as +2.22 mm/s.", "At Au2, a coarser mesh of k-points changes the quadrupole splitting by 0.06 mm/s.", "At Au3 the isomer shift comes out as +1.41 mm/s.", "By Löwdin's projections in the DFT code, Au1's d orbitals hold 9.74 electrons, and dxy + dx²−y² − (dxz + dyz)/2 − dz² is −0.01, with z along the axis of Vzz; Au2's d orbitals hold 9.74 electrons, and dxy + dx²−y² − (dxz + dyz)/2 − dz² is −0.01, with z along the axis of Vzz; Au3's d orbitals hold 9.75 electrons, and dxy + dx²−y² − (dxz + dyz)/2 − dz² is −0.02, with z along the axis of Vzz. These counts move charge from anions to cations, so they compare only between sites with like neighbours, and to about 0.03 electron. A positive imbalance makes Vzz more positive, but uneven p orbitals, which aren't counted, often outweigh it.", "The isomer shift is against a source in Pt, from the density at the nucleus by a straight line that is fitted to the measured shifts of 12 sites. It misses those by nearly a fifth of their range, so the shift isn't given as a value."]}, "run_times": {"this_property": ["r²SCAN single point with electric field gradients (12 atoms, 1,152 k-points): 5.1 min on 4 vCPUs (Intel Xeon).", "r²SCAN single point with electric field gradients on a coarser k-mesh as a check (12 atoms, 540 k-points): 77 s on 4 vCPUs (Intel Xeon).", "r²SCAN single point (12 atoms, 540 k-points): 51 s on 4 vCPUs (AMD EPYC).", "Together these used 29 vCPU-minutes."]}}